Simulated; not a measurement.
{"formula": "Ca3AsN", "space_group": "Pnma", "property": "vacancy", "of": {"defect": "Ca vacancy", "site": ["Ca", "8d", 0.2186, 0.0204, 0.7186], "charge": 0}, "method": {"name": "r²SCAN supercell, relaxed in a fixed cell", "program": "dft", "known_error": "In 25 pure metals the vacancy's energy was 0.3 eV from the measured one on average and up to 1.1 eV off, and five vacancies other than O's in compounds with a gap were 0.2 to 1.1 eV too low; no alloy or metallic compound was checked, and of magnetic compounds only two oxides, whose O vacancies were 0.3 and 0.9 eV too high."}, "notes": ["It is in a supercell of 80 atoms that repeats every 13.4 Å.", "In the compound the chemical potential of Ca is at most its element's, and wherever it is lower, the vacancy costs less by as much.", "Only the neutral defect was calculated, though in a crystal with a gap a charged one may cost less.", "An element's sites are numbered in the order in which the structure lists them.", "The remaining notes are on the crystal's structure and ground state.", "The gap in r²SCAN is typically 20 to 30% too narrow, by our tests."], "caution": "Some of these results are doubtful; see the notes after them.", "structure": {"cell": {"a": 6.699, "b": 9.502, "c": 6.701}, "sites": [["Ca", "4c", 0.0062, 0.25, 0.0396], ["Ca", "8d", 0.2186, 0.0204, 0.7186], ["As", "4c", 0.4834, 0.25, -0.0019], ["N", "4a", 0, 0, 0]], "relaxed_in": "r²SCAN", "starting_structure": "a measured one from the Crystallography Open Database"}, "values": {"formation_energy_with_its_atom_put_in_its_element_eV": 3.74, "the_same_with_no_atom_moved_eV": 5.08, "element_as": "fcc Ca (space group Fm-3m)", "change_of_net_moment_muB": 0.0}, "ground_state": {"method": "r²SCAN", "program": "dft", "energy_above_hull_meV_per_atom": 0, "magnetic_order": "none"}, "notes_on_the_results": {"notes": ["Of the sites that DFT relaxed, the cheapest is Ca2.", "Relaxing moves the nearest atoms: 2 N by 0.12 Å outwards.", "The crystal's gap in r²SCAN is 1.26 eV, and the vacancy leaves 2.0 holes in the valence band or near it. Electrons or holes crowd the band of so small a cell, and an estimate of that, 0.41 eV, has been taken off the energy. Even so, the vacancy's energy can lie 0.5 eV from a lone one's.", "Many real oxides, nitrides and halides trap a hole on one or two anions beside a cation's vacancy, and a functional without exact exchange tends to spread it. So such a vacancy's empty levels may lie much deeper in the gap, and nothing here shows that it is a shallow acceptor.", "A learned potential (PET-OMat) gave DFT its first guesses, and found no other low minimum by pushing the atoms around this vacancy. From the undistorted crystal, DFT reached the same energy. Three further starting structures for DFT had a new bond between two of the vacancy's anions. Those gave no clearly lower form. Also relaxed: Ca1, 0.03 eV higher (its largest move is Ca's 0.39 Å)."]}, "run_times": {"this_property": ["The learned potential PET-OMat, relaxations of a supercell with a vacancy (79 atoms, 2 defect positions): 39 s on 16 vCPUs (Intel Xeon).", "r²SCAN relaxation in a fixed cell, 8 runs (4 k-points): from 42 s (79 atoms, 6 steps) to 2.1 min (79 atoms, 11 steps) on 16 vCPUs (Intel Xeon), summing to 12 min.", "r²SCAN single point, 18 runs (79 atoms): from 44 s (4 k-points) to 1.9 min (4 k-points, spin-polarised) on 16 vCPUs (Intel Xeon), summing to 23 min.", "r²SCAN single point, 2 runs (20 atoms): 9 s (16 k-points) and 11 s (32 k-points) on 4 vCPUs (AMD EPYC).", "Together these used 9.4 vCPU-hours.", "Its runs, timed or not, include those on the perfect crystal, but not any shared ones behind its element's energy."]}}